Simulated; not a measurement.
{"formula": "Rb3CeU2Se6", "space_group": "C2/m", "property": "refractive index and optical absorption", "method": {"name": "r²SCAN+rVV10 by independent particles, moved to HSE06's gap, without excitons, local fields, phonons or spin–orbit coupling", "program": "dft", "known_error": "In our test on PbTe, whose gap spin–orbit coupling nearly closes, this method falsely made it a solar cell of 28% efficiency."}, "notes": ["Spin–orbit coupling, which is left out, splits a partly filled f shell, and may change the gap and this spectrum markedly.", "The onsets share the error of HSE06's gap. We have no test on such magnets, and in our tests on four magnetic dioxides of actinides HSE06 missed the measured gap by 0.3 eV on average.", "Coordinates of k are in the reciprocal axes of the conventional cell.", "The remaining notes are on the crystal's structure and ground state.", "r²SCAN leaves the 4f electron of trivalent Ce at the Fermi level, which can make an insulator a metal. A partly filled 4f shell has several states in r²SCAN, and a calculation can end in one that is up to 0.1 eV per atom above the lowest.", "A partly filled 5f shell has several states in r²SCAN, and a calculation can end in one that is up to 0.1 eV per atom above the lowest, with another gap and another ranking of the magnetic orders.", "The ground state's moments on uranium are the spins alone, without the orbital moments that spin–orbit coupling brings. The real moments on uranium, and their order, may be quite different, or they may vanish.", "r²SCAN puts the filled 5f levels of uranium too high and the empty ones too low, so the real gap may be much wider than r²SCAN's.", "The ground state's two gaps alone don't show whether spin–orbit coupling has inverted the bands.", "With spin–orbit coupling a gap in r²SCAN+rVV10 is usually too narrow, unless the bands are inverted, so it needn't be nearer the real one than the gap without.", "r²SCAN+rVV10 can choose the wrong magnetic order, or give one to a crystal that really has none."], "caution": "Some of these results are doubtful; see the notes after them.", "structure": {"cell": {"a": 7.539, "b": 13.058, "c": 8.293, "beta": 107.65}, "sites": [["Rb", "2a", 0, 0, 0], ["Rb", "4g", 0, 0.3345, 0], ["Ce", "2d", 0, 0.5, 0.5], ["U", "4h", 0, 0.167, 0.5], ["Se", "4i", 0.2311, 0, 0.7024], ["Se", "8j", 0.2358, 0.3319, 0.7031]], "relaxed_in": "r²SCAN+rVV10", "starting_structure": "a calculated one from the Alexandria database"}, "values": {"refractive_index_at_long_wavelengths": 2.62, "electronic_permittivity": 6.85, "refractive_index_at_589_nm": 2.01, "refractive_index_at_589_nm_by_polarisation": {"at 11° from a": 1.91, "at 11° from b": 1.92, "perpendicular to the ab plane": 2.26}, "birefringence_at_long_wavelengths": 0.594, "birefringence_at_589_nm": 0.351, "abbe_number": null, "onset_of_direct_absorption_at_1_per_μm_eV": 1.04, "onset_above_band_gap_eV": 0.0, "onset_of_direct_absorption_at_10_per_μm_eV": 1.29, "direct_absorption_at_589_nm_per_μm": 9.4, "efficiency_of_an_ideal_solar_cell_0.5_μm_thick_by_direct_absorption_percent": 31.4}, "ground_state": {"method": "r²SCAN+rVV10", "program": "dft", "energy_above_hull_meV_per_atom": 0, "magnetic_order": "ferromagnetic", "kind_of_order_is_decided_in_this_method": false}, "notes_on_the_results": {"notes": ["Spin–orbit coupling takes much of r²SCAN+rVV10's gap, so this spectrum, which lacks it, may be far from the real one.", "Every transition is moved up by 0.74 eV, which makes the least direct gap 1.04 eV, as in HSE06. That is also its band gap.", "The transition across r²SCAN+rVV10's least direct gap, at the zone-boundary point k = (0, 1, 0), is weak: its Kane energy 2|p|²/m is 0.32 eV, as a mean over polarisations. The first transition at that point whose mean Kane energy is 1 eV or more lies 2.62 eV higher.", "Some polarisation reaches 1 per μm at 1.04 eV, and at 1.15 eV all of them do, a spread of 0.11 eV. The first polarisation lies at 34° from b and the last perpendicular to the ab plane, 90° apart.", "Up to 8 eV, the mean ε₂, smoothed by 0.1 eV, has peaks of 6.3 at 1.5 eV, 5.7 at 4.9 eV and 5.8 at 5.3 eV.", "Light of 589 nm lies above the direct gap, so the index there is the real part of a complex one, which we haven't tested and which can change fast with the wavelength. The mean index rises by 0.0002 from 656 to 486 nm, for an Abbe number of 4774.3, which doesn't count, since the crystal absorbs at or near those wavelengths.", "Sunlight (AM1.5G) offers 46.2 mA/cm² above the band gap of 1.04 eV, of which a film 500 nm thick on a mirror, with no reflection at its front, absorbs 45.6. With only the radiative loss of a perfect absorber with that gap, a film's efficiency would be 31.4%. That is as uncertain as the absorption near the edge.", "The shift exceeds the gap that it corrects, so the strength of the absorption near the edge is uncertain. Where that absorption is strong, the index is uncertain too, even at long wavelengths. In a magnet one shift for all transitions is crude, and those within an ion's own shell, which colour many such crystals, are missing. Its magnetic order, with its orbitals, has less symmetry than the given structure, and so adds to any difference between polarisations. Domains, or warmth, would average that part out. With uranium, spin–orbit coupling could lower the edge by anything from almost nothing to about 1.2 eV, and no value from this spectrum is corrected for that. If p, d or f levels of uranium form a band edge, spin–orbit coupling mixes them, which can brighten a weak or forbidden transition, though not one that parity forbids, and can shrink the spread between polarisations. r²SCAN+rVV10 misplaces the f levels of Ce and uranium, so the transitions from or to them are unreliable.", "The remaining notes are on the crystal's structure and ground state.", "The magnetic order is undecided, since an order that lay near or below parallel spins in rougher runs has no final run on this structure."]}, "run_times": {"this_property": ["HSE06 single point with band energies, 2 runs (12 atoms, 3×3×3 k-mesh, bands at 10 k-points, spin-polarised): 25 to 62 min each on 16 vCPUs (Intel Xeon).", "PBEsol+U single point, with its SCF unconverged, 2 runs (12 atoms, 8 k-points, spin-polarised): 13 to 14 min each on 4 vCPUs (Intel Xeon).", "PBEsol+U single point, 2 runs (12 atoms, 8 k-points, spin-polarised): 43 s to 16 min each on 4 vCPUs (Intel Xeon).", "PBEsol+U search for the lowest filling of the orbitals (12 atoms, 8 k-points, spin-polarised, light settings): 6.5 min on 4 vCPUs (Intel Xeon).", "r²SCAN+rVV10 single point with independent-particle optics, with its SCF unconverged, 2 runs (12 atoms, 100 k-points, 104 empty bands, spin-polarised): 7.3 to 13 min each on 16 vCPUs (Intel Xeon).", "r²SCAN+rVV10 single point with independent-particle optics (12 atoms, 100 k-points, 104 empty bands, k·p interpolation between the k-points, spin-polarised): 12 min on 32 vCPUs (AMD EPYC).", "r²SCAN+rVV10 single point with independent-particle optics (12 atoms, 100 k-points, 1 k-point for the optics, 53 empty bands, spin-polarised): 16 min on 16 vCPUs (Intel Xeon).", "Together these used 43 vCPU-hours."]}}